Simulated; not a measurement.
{"material": "Mo(110) on IrSi(011) (MnP structure)", "family": "metal films on ceramics with which they would react", "design": {"metal": "Mo(110)", "substrate": "IrSi(011)"}, "interface": "Mo(110) on IrSi(011) (MnP structure)", "metal_structure": "bcc", "model": "A clean film on a clean face, at 0 K. It is strained to a common cell with at least six of its atoms to a layer, and never to a smaller one or a multiple of that, even where the two lattices match, so it usually meets the face at many different sites. The work of adhesion is the work to part them, or twice the metal's surface energy if that is less. The contact angle follows from it by the Young–Dupré equation.", "method": "r²SCAN+rVV10 with PAW at 450 eV, in the DFT code. The learned potential PET-MAD searched for the face's reconstruction and the film's placing, and DFT relaxed the lowest that it found, with the ceramic's lower half held and the film's outer layers rigid. There is no dipole correction. Each material's crystal and surface energy, and an insulator's band edges, were calculated once beforehand, and aren't among this design's timed runs.", "check_against_measurements": {"summary": "This method failed its check. On 45 pairs that would react, changes in the work of adhesion were 1.3 J/m² from those of liquid drops, mostly read at second hand, where 0.45 was allowed and predicting none gives 0.94. Under half of the large changes had the right sign. The drops' works were divided by 0.78, for temperature. A real drop lies on the products of its reaction, while this film lies on the unreacted crystal. The angle was not scored, and the height and any barrier are unchecked.", "properties": {}}, "work_of_adhesion_J_per_m2": 4.29, "work_to_part_J_per_m2": 4.29, "work_to_part_before_sides_relax_J_per_m2": 4.77, "work_to_part_by_PET_MAD_J_per_m2": 3.55, "given_back_as_sides_relax_J_per_m2": {"film": 0.18, "ceramic": 0.31}, "contact_angle_degrees": 74, "metal_surface_energy_J_per_m2": 3.37, "ceramic_surface_energy_mean_of_both_faces_J_per_m2": 2.0, "first_layer_above_highest_ceramic_atom_angstrom": 1.89, "first_layer_to_nearest_ceramic_atom": {"Mo–Si": {"least_angstrom": 2.41, "mean_angstrom": 2.63, "film_atoms": 11, "film_atoms_near_the_least": 10, "near_means_within_angstrom": 0.35}, "Mo–Ir": {"least_angstrom": 2.75, "mean_angstrom": 2.89, "film_atoms": 11, "film_atoms_near_the_least": 11, "near_means_within_angstrom": 0.35}}, "in_the_top_angstrom_of_a_cell_of_the_bare_face": "2 Si and 4 Ir", "area_angstrom2": 78.1, "film_principal_strains": [0.0351, -0.0186], "angle_as_laid_between_film_shortest_in_plane_bond_and_face_shortest_repeat_degrees": 43.7, "k_mesh": [4, 3, 1], "crystals": ["IrSi is indexed in Pnma, with a = 5.536 Å, b = 3.232 Å, c = 6.268 Å, as DFT relaxed it. It started from the Crystallography Open Database's entry 1527672, which PET-MAD relaxed first."], "structure_relaxed_by_PET_MAD": {"cell_angstrom": [[0.0, 7.052, 0.0], [-11.072, 0.0, 0.0], [0.0, 0.0, 26.712]], "elements": ["Si", "Si", "Si", "Si", "Ir", "Ir", "Ir", "Ir", "Ir", "Ir", "Ir", "Ir", "Si", "Si", "Si", "Si", "Si", "Si", "Si", "Si", "Ir", "Ir", "Ir", "Ir", "Ir", "Ir", "Ir", "Ir", "Si", "Si", "Si", "Si", "Si", "Si", "Si", "Si", "Ir", "Ir", "Ir", "Ir", "Ir", "Ir", "Ir", "Ir", "Si", "Si", "Si", "Si", "Mo", "Mo", "Mo", "Mo", "Mo", "Mo", "Mo", "Mo", "Mo", "Mo", "Mo", "Mo", "Mo", "Mo", "Mo", "Mo", "Mo", "Mo", "Mo", "Mo", "Mo", "Mo", "Mo", "Mo", "Mo", "Mo", "Mo", "Mo", "Mo", "Mo", "Mo", "Mo", "Mo", "Mo", "Mo", "Mo", "Mo", "Mo", "Mo", "Mo", "Mo", "Mo", "Mo", "Mo"], "positions_angstrom": [[-0.994, 5.687, 5.501], [-6.53, 5.687, 5.501], [-1.772, 2.162, 5.5], [-7.308, 2.162, 5.5], [-5.492, 0.661, 6.12], [-11.028, 0.661, 6.12], [-2.808, 4.188, 6.122], [-8.343, 4.188, 6.122], [-0.076, 3.663, 6.328], [-5.612, 3.663, 6.328], [-2.688, 0.137, 6.325], [-8.224, 0.137, 6.325], [-4.483, 5.709, 6.996], [-10.019, 5.709, 6.996], [-3.817, 2.183, 6.997], [-9.353, 2.183, 6.997], [-1.02, 0.158, 8.15], [-6.556, 0.158, 8.15], [-1.746, 3.684, 8.152], [-7.282, 3.684, 8.152], [-5.526, 2.192, 8.902], [-11.062, 2.192, 8.902], [-2.778, 5.718, 8.902], [-8.314, 5.718, 8.902], [0.017, 5.223, 9.225], [-5.542, 5.222, 9.211], [-2.774, 1.742, 9.117], [-8.3, 1.714, 9.143], [-4.576, 0.226, 9.926], [-10.029, 0.23, 9.953], [-3.811, 3.715, 9.99], [-9.281, 3.721, 10.018], [-1.706, 5.206, 10.969], [-7.255, 5.3, 11.052], [-1.002, 1.832, 10.977], [-6.541, 1.844, 11.071], [-5.44, 3.836, 12.059], [-11.054, 3.854, 12.085], [-2.846, 0.256, 11.594], [-8.341, 0.386, 11.848], [-0.181, 6.858, 12.04], [-5.606, 6.716, 12.149], [-2.643, 3.208, 12.114], [-8.22, 3.414, 12.295], [-4.509, 1.697, 12.655], [-10.045, 1.81, 12.667], [-3.57, 5.343, 12.64], [-9.377, 5.481, 12.625], [-7.633, 5.867, 14.388], [-8.596, 8.456, 14.625], [-10.656, 6.56, 14.66], [-9.718, 10.979, 14.646], [-11.776, 9.114, 14.411], [-13.723, 7.21, 14.421], [-12.725, 11.75, 14.43], [-14.753, 9.878, 14.704], [-16.733, 7.834, 14.735], [-15.87, 12.326, 14.7], [-6.655, 10.296, 14.587], [-6.21, 5.564, 16.771], [-7.198, 8.126, 16.797], [-9.185, 6.21, 16.748], [-8.188, 10.72, 16.766], [-10.213, 8.788, 16.753], [-12.208, 6.889, 16.702], [-11.232, 11.343, 16.728], [-13.207, 9.456, 16.709], [-15.217, 7.53, 16.768], [-14.214, 12.059, 16.753], [-16.248, 10.086, 16.822], [-7.69, 5.912, 18.989], [-8.697, 8.476, 18.989], [-10.71, 6.553, 18.989], [-9.703, 11.041, 18.989], [-11.716, 9.117, 18.989], [-13.73, 7.194, 18.989], [-12.723, 11.682, 18.989], [-14.736, 9.758, 18.989], [-16.749, 7.835, 18.989], [-15.743, 12.323, 18.989], [-6.684, 10.4, 18.989], [-6.18, 5.591, 21.212], [-7.187, 8.156, 21.212], [-9.2, 6.232, 21.212], [-8.194, 10.72, 21.212], [-10.207, 8.797, 21.212], [-12.22, 6.874, 21.212], [-11.213, 11.361, 21.212], [-13.226, 9.438, 21.212], [-15.239, 7.515, 21.212], [-14.233, 12.002, 21.212], [-16.246, 10.079, 21.212]]}, "structure_relaxed_by_DFT": {"cell_angstrom": [[0.0, 7.052, 0.0], [-11.072, 0.0, 0.0], [0.0, 0.0, 26.712]], "elements": ["Si", "Si", "Si", "Si", "Ir", "Ir", "Ir", "Ir", "Ir", "Ir", "Ir", "Ir", "Si", "Si", "Si", "Si", "Si", "Si", "Si", "Si", "Ir", "Ir", "Ir", "Ir", "Ir", "Ir", "Ir", "Ir", "Si", "Si", "Si", "Si", "Si", "Si", "Si", "Si", "Ir", "Ir", "Ir", "Ir", "Ir", "Ir", "Ir", "Ir", "Si", "Si", "Si", "Si", "Mo", "Mo", "Mo", "Mo", "Mo", "Mo", "Mo", "Mo", "Mo", "Mo", "Mo", "Mo", "Mo", "Mo", "Mo", "Mo", "Mo", "Mo", "Mo", "Mo", "Mo", "Mo", "Mo", "Mo", "Mo", "Mo", "Mo", "Mo", "Mo", "Mo", "Mo", "Mo", "Mo", "Mo", "Mo", "Mo", "Mo", "Mo", "Mo", "Mo", "Mo", "Mo", "Mo", "Mo"], "positions_angstrom": [[-0.994, 5.687, 5.501], [-6.53, 5.687, 5.501], [-1.772, 2.162, 5.5], [-7.308, 2.162, 5.5], [-5.492, 0.661, 6.12], [-11.028, 0.661, 6.12], [-2.808, 4.188, 6.122], [-8.343, 4.188, 6.122], [-0.076, 3.663, 6.328], [-5.612, 3.663, 6.328], [-2.688, 0.137, 6.325], [-8.224, 0.137, 6.325], [-4.483, 5.709, 6.996], [-10.019, 5.709, 6.996], [-3.817, 2.183, 6.997], [-9.353, 2.183, 6.997], [-1.02, 0.158, 8.15], [-6.556, 0.158, 8.15], [-1.746, 3.684, 8.152], [-7.282, 3.684, 8.152], [-5.526, 2.192, 8.902], [-11.062, 2.192, 8.902], [-2.778, 5.718, 8.902], [-8.314, 5.718, 8.902], [-0.0, 5.214, 9.225], [-5.55, 5.232, 9.221], [-2.769, 1.739, 9.117], [-8.286, 1.709, 9.132], [-4.552, 0.231, 9.89], [-9.993, 0.228, 9.862], [-3.822, 3.713, 9.94], [-9.294, 3.71, 9.984], [-1.736, 5.145, 10.962], [-7.284, 5.238, 11.051], [-0.996, 1.774, 10.97], [-6.553, 1.796, 11.068], [-5.483, 3.774, 12.063], [-11.093, 3.777, 12.082], [-2.815, 0.211, 11.565], [-8.336, 0.332, 11.837], [-0.114, 6.734, 11.819], [-5.6, 6.655, 12.057], [-2.68, 3.163, 12.044], [-8.277, 3.328, 12.242], [-4.489, 1.626, 12.568], [-10.11, 1.703, 12.631], [-3.592, 5.307, 12.618], [-9.382, 5.412, 12.577], [-7.682, 5.879, 14.408], [-8.648, 8.445, 14.578], [-10.795, 6.546, 14.533], [-9.798, 10.974, 14.583], [-11.835, 9.1, 14.436], [-13.8, 7.166, 14.418], [-12.796, 11.668, 14.415], [-14.835, 9.842, 14.611], [-16.82, 7.824, 14.627], [-15.95, 12.305, 14.652], [-6.738, 10.32, 14.522], [-6.29, 5.558, 16.731], [-7.263, 8.123, 16.74], [-9.28, 6.19, 16.678], [-8.27, 10.697, 16.718], [-10.292, 8.766, 16.685], [-12.296, 6.859, 16.651], [-11.306, 11.339, 16.688], [-13.287, 9.429, 16.675], [-15.306, 7.509, 16.702], [-14.302, 12.014, 16.71], [-16.321, 10.071, 16.764], [-7.765, 5.893, 18.91], [-8.771, 8.458, 18.91], [-10.784, 6.534, 18.91], [-9.778, 11.022, 18.91], [-11.791, 9.099, 18.91], [-13.804, 7.176, 18.91], [-12.797, 11.663, 18.91], [-14.81, 9.74, 18.91], [-16.824, 7.817, 18.91], [-15.817, 12.304, 18.91], [-6.758, 10.381, 18.91], [-6.255, 5.573, 21.133], [-7.261, 8.137, 21.133], [-9.274, 6.214, 21.133], [-8.268, 10.702, 21.133], [-10.281, 8.778, 21.133], [-12.294, 6.855, 21.133], [-11.288, 11.342, 21.133], [-13.301, 9.419, 21.133], [-15.314, 7.496, 21.133], [-14.307, 11.984, 21.133], [-16.32, 10.06, 21.133]]}, "notes_on_the_results": {"warnings": ["The ceramic itself would cleave for less than the work of adhesion, at 4.00 J/m².", "By PET-MAD's energies of known phases, these two would react, by 0.07 eV an atom. This is their contact before any new phase has grown."]}, "run_times": ["search of a film's placings with PET-MAD (92 atoms): 51 s on 16 vCPUs (Intel Xeon).", "r²SCAN+rVV10 relaxation of a slab, 5 runs (44 to 92 atoms): 61 to 789 s each on 16 vCPUs (AMD EPYC, Intel Xeon)."]}